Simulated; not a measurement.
{"formula": "RbNaI2", "space_group": "R-3m", "property": "effective masses", "method": {"name": "r²SCAN+rVV10 without spin–orbit coupling or phonons, as the bare bands' conductivity masses, averaged over each edge's carriers at 300 K", "program": "The DFT code and BoltzTraP2 26.3.1", "known_error": "In our tests against HSE06 with spin–orbit coupling, r²SCAN's mean masses were 8% off for the electrons of 12 semiconductors and 13% off for the holes of nine, which were mostly too light."}, "notes": ["A carrier's mass is the harmonic mean over directions.", "The distance to the next band is the least at one k-point, among the states within 0.1 eV of the edge.", "Spin–orbit coupling on its heavy atoms can change the masses markedly.", "Spin–orbit coupling splits a degenerate valence top, and can make the holes' density-of-states mass lighter.", "The remaining notes are on the crystal's structure and ground state.", "The gap of a halide in r²SCAN+rVV10 is typically 25 to 35% too narrow, by our tests.", "With spin–orbit coupling a gap in r²SCAN+rVV10 is usually too narrow, so it needn't be nearer the real one than the gap without."], "structure": {"cell": {"a": 4.786, "c": 24.253}, "sites": [["Rb", "3a", 0, 0, 0], ["Na", "3b", 0, 0, 0.5], ["I", "6c", 0, 0, 0.2382]], "relaxed_in": "r²SCAN+rVV10", "starting_structure": "a calculated one from the Alexandria database"}, "values": {"electron_mass_mₑ": 0.32, "electron_masses_by_direction_mₑ": {"in the ab plane": 0.33, "along c": 0.31}, "electron_density_of_states_mass_mₑ": 0.31, "effective_density_of_conduction_states_at_300_K_per_cm3": 4.4e+18, "conduction_bottom_at": "Γ", "distance_to_the_next_conduction_band_eV": 1.42, "hole_mass_mₑ": 2.7, "hole_masses_by_direction_mₑ": {"in the ab plane": 2.7, "along c": 2.7}, "hole_density_of_states_mass_mₑ": 5.0, "effective_density_of_valence_states_at_300_K_per_cm3": 2.8e+20, "valence_top_at": "Γ", "distance_to_the_next_valence_band_eV": 0.0}, "ground_state": {"method": "r²SCAN+rVV10", "program": "dft", "energy_above_hull_meV_per_atom": 18, "magnetic_order": "none"}, "notes_on_the_results": {"notes": ["Three bands meet at the valence top, to within 5 meV."]}, "run_times": {"this_property": ["r²SCAN+rVV10 single point with band energies, 4 runs (4 atoms, 64 k-points): from 5 s (bands at 48 k-points) to 23 s (bands at 117 k-points) on 4 vCPUs (Intel Xeon), summing to 49 s.", "r²SCAN+rVV10 single point with band energies, 2 runs (4 atoms, 64 k-points, bands at 320 k-points): 3 to 10 s each on 16 vCPUs.", "BoltzTraP2, band interpolation and Boltzmann transport (4 atoms, 6 bands, 360 irreducible k-points): 17 s on 4 vCPUs (Intel Xeon).", "Together these used 7.9 vCPU-minutes."]}}